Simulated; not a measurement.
{"series": "The residual resistivity of silicides with Mo on sites of the other element, about 12 for each 100 of all the crystal's sites", "what_changes": "the host", "about": "These values are gathered from the members' own records, and the series may have further members that aren't given here. A pair of members is compared in the methods that have both. The methods disagree on it if two put it in opposite orders, each by more than any stated margin, and it's otherwise too close to tell if one is within that margin. Signs are counted likewise. A percentage is null where the mean size is within the margin. Agreement between methods doesn't show that they're right.", "quantities": [{"quantity": "the residual resistivity, in µΩ·cm", "methods_and_checks": ["The Kubo–Greenwood formula on plane-wave DFT in VASP, with our own extrapolation from an added scattering rate η to none, in three random supercells of about 200 sites, with their atoms at rest after relaxations by a learned potential and then PBEsol. The cells' scatter leaves a value unsure by several per cent or more, in all the methods alike, so close members' order is unsure. We didn't calculate whether a crystal would hold so much disorder. We compared about 680 of our results with about 3 defects for each 100 sites, in PBEsol, with the dilute limit by another method and program, which they needn't match exactly. In hosts with ample carriers, about 530 defects with no spin gave a median of 0.99 times that limit, with four fifths between 0.78 and 1.22 times, and all between 0.3 and 2.5. Another 70 weak scatterers, whose limit is under 5 µΩ·cm, gave 0.8 to 2.3 times, and 34 that were run with spin 0.2 to 1.9. In semimetals and other hosts with few carriers, 46 gave 0.1 to 3.3 times. That leaves out the cases that we call unresolved and ten whose guests lay in another place, and no larger amount was compared. The functionals share these errors, so their spread is no bound on them. This method narrowly passed its lab check on crystals. r²SCAN (or PBEsol, for three with moments) was off by a factor of 1.32 on average, where our limit for passing is 1.35, against the measured residual resistivities of 21 crystals with 2 to 26% of vacancies or solutes. It gave 0.6 to 1.3 times the measured value, but 3.5 times for one nitride whose perfect crystal is unstable. It put in the right order all ten pairs that differ only in amount, and whose measured values differ by over 20%. None had interstitials or exchanged atoms, and none was of NiAl, TiN, Ru, Mo, Rh or Ir."], "members": [{"member": "NiSi (MnP type), with 12.0 for each 100 of all its sites, which is 24% of its Ni sites", "note": "A cell changed its shape by 9%, which a film's surroundings might not allow. So it may no longer have the named structure.", "r²SCAN": 214.0, "PBEsol": 208.0, "LDA": 206.0}, {"member": "TiSi2 (C54), with 11.9 for each 100 of all its sites, which is 36% of its Ti sites", "r²SCAN": 112.0, "PBEsol": 106.0, "LDA": 105.0}], "agreement": {"margin": 2.0, "all methods": {"on_each_member's_sign": {"agree": 2, "disagree": 0}, "on_each_pair's_order": {"agree": 1, "disagree": 0}}, "PBEsol against r²SCAN": {"on_each_member's_sign": {"agree": 2, "disagree": 0}, "on_each_pair's_order": {"agree": 1, "disagree": 0}, "mean_difference": -6.0, "mean_absolute_difference_as_percent_of_the_mean_size": 3.7, "mean_absolute_difference_in_changes_between_members_as_percent_of_their_mean_size": 0.0}, "LDA against r²SCAN": {"on_each_member's_sign": {"agree": 2, "disagree": 0}, "on_each_pair's_order": {"agree": 1, "disagree": 0}, "mean_difference": -7.5, "mean_absolute_difference_as_percent_of_the_mean_size": 4.6, "mean_absolute_difference_in_changes_between_members_as_percent_of_their_mean_size": 1.0}}}]}